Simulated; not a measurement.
{"film": "amorphous In–Ga–Zn oxide (In:Ga:Zn = 2:1:3)", "defect": "none", "method": "Plane-wave PAW DFT in VASP 6.6.1, with the potentials In_d, Ga_d_GW, Zn, O and H, at 450 eV, in a periodic amorphous cell of about 72 metal atoms, made self-consistent at the one k-point (¼, ¼, ¼). Each run begins with a rough one in PBEsol, which in a charged cell gives a BRMIX warning, as it starts from neutral atoms. Every run is a single point at a structure that r²SCAN relaxed in our DFT code, in a cell that a learned potential had quenched. r²SCAN and LAK are meta-GGAs, and HSE06 is a screened hybrid. A shift is a core electron's binding energy, as XPS sees it, less its element's mean in the perfect cell. An initial-state shift has no hole, and is that of the depth of r²SCAN's 1s level, for the metals too. A shift with the hole comes from the cost in total energy of taking an electron from one atom's O 1s, In 3d, Ga 2p or Zn 2p shell and out of the cell, while the valence electrons relax, without spin, and the atoms and the other core electrons are held. That cost less the 1s level's depth is set against its mean over eight O, or two atoms of that metal, drawn at random from the perfect cell, and the difference is added to the initial-state shift. So a cell's drawn atoms of one element have the same mean shift in every method, and the methods' agreement on the metals is partly by construction. The crystals were relaxed in r²SCAN in VASP, and then run likewise. In, Ga and Zn count as bonded to O within 2.65, 2.35 and 2.5 Å, and to H within 2.45, 2.2 and 2.25, and H to O within 1.3.", "film's_making": "The film is modelled by 7 cubic, periodic and stoichiometric cells of 162 atoms, with no surface and no hydrogen of their own. A learned potential cooled each from a melt, at 10 K/ps from 1,900 to 700 K, at no pressure. 3 more of this film's cells were dropped for beginning to crystallise. r²SCAN relaxed the cells to zero pressure, though a cube keeps a shear stress of about 1 GPa, and aged them: it put a vacancy (neutral, and +2) or a proton at each O, or a hydride beside each metal atom, relaxed, undid that and relaxed again, and kept any form that was over 0.04 eV lower with no O–O or metal–metal bond. A wider search can still find lower ones. A sputtered or ALD film isn't made so, and its structure may differ.", "known_errors": "An initial-state shift can have the wrong sign beside a defect: in our first 450 or so defects, r²SCAN's hole added 0.4 to 1.0 eV at a hydroxyl, and took 0.3 to 1.0 eV from a metal with trapped electrons, 0.2 ± 0.1 from a hydride's metal and 0.1 ± 0.2 from an O beside a vacancy. Beside a charged defect that was alone, with no free carriers, the shifts would be roughly 0.2 eV higher for each positive charge and lower for each negative one, which can be 100% of them, and that isn't added. The few drawn atoms leave the zero of the shifts with a hole unsure by about 0.04 eV, or 8% of a shift of 0.5 eV. In five defects' cells, a cutoff of 600 eV or four k-points moved r²SCAN's shifts by at most 0.01 eV, or 2% of their mean size. Between gases, such shifts were within about 5% of those of PySCF with all electrons, though each metal had only two or three gases. No larger cell was tried, and no second code has repeated a film.", "lab_check": "Against hydroxyls' measured O 1s shifts in eight crystalline hydroxides and oxyhydroxides, r²SCAN's were 14% (0.16 eV) off on average, mostly too small, which passes our bar of 25%. LAK's and HSE06's were 12% off. In amorphous InGaZnO₄, ZnGa₂O₄ and ZnAl₂O₄, seven separations of O 1s from a metal's line, less the same in that metal's own oxide, were 92% (0.23 eV) off in r²SCAN, which misses that bar, though the sources themselves scatter by 0.1 to 0.3 eV. The shifts of metal–metal bonds in GaSe and InSe had the right sign and were 33% too small, but are too few for a test. No shift at a vacancy or a hydride was checked.", "series": "XPS shifts: perfect cells of amorphous In–Ga–Zn oxide (In:Ga:Zn = 2:1:3)", "cell": {"name": "cell 7", "atoms": "In24 Ga12 Zn36 O90", "side_Å": 12.76, "film's_density_g/cm³": 6.06}, "atoms": [{"line": "In 3d of atom 11", "neighbours": "O at 2.09, 2.12, 2.17, 2.23, 2.26 and 2.35 Å; nearest metal In at 3.21 Å", "initial-state_shift_in_r²SCAN_eV": -0.31, "shift_with_the_hole_eV": {"r²SCAN": -0.29, "LAK": -0.29, "HSE06": -0.29}}, {"line": "In 3d of atom 15", "neighbours": "O at 2.08, 2.09, 2.11, 2.19 and 2.21 Å; nearest metal Zn at 2.94 Å", "initial-state_shift_in_r²SCAN_eV": -0.32, "shift_with_the_hole_eV": {"r²SCAN": -0.33, "LAK": -0.34, "HSE06": -0.34}}, {"line": "Ga 2p of atom 24", "neighbours": "O at 1.82, 1.83, 1.87 and 1.88 Å; nearest metal Zn at 3.15 Å", "initial-state_shift_in_r²SCAN_eV": -0.1, "shift_with_the_hole_eV": {"r²SCAN": -0.06, "LAK": -0.08, "HSE06": -0.06}}, {"line": "Ga 2p of atom 35", "neighbours": "O at 1.90, 1.91, 1.92, 1.98 and 2.14 Å; nearest metal Zn at 2.78 Å", "initial-state_shift_in_r²SCAN_eV": 0.18, "shift_with_the_hole_eV": {"r²SCAN": 0.13, "LAK": 0.15, "HSE06": 0.14}}, {"line": "Zn 2p of atom 38", "neighbours": "O at 1.93, 1.96, 2.05 and 2.08 Å; nearest metal Zn at 2.94 Å", "initial-state_shift_in_r²SCAN_eV": 0.0, "shift_with_the_hole_eV": {"r²SCAN": 0.03, "LAK": 0.06, "HSE06": 0.03}}, {"line": "Zn 2p of atom 62", "neighbours": "O at 1.90, 1.93, 1.95 and 1.98 Å; nearest metal Zn at 2.87 Å", "initial-state_shift_in_r²SCAN_eV": 0.02, "shift_with_the_hole_eV": {"r²SCAN": -0.01, "LAK": -0.04, "HSE06": -0.01}}, {"line": "O 1s of atom 77", "neighbours_(and_how_many_O_each_metal_has)": "Zn at 1.83 Å (4 O), Zn at 1.87 Å (4 O), In at 2.08 Å (5 O)", "initial-state_shift_in_r²SCAN_eV": -0.74, "shift_with_the_hole_eV": {"r²SCAN": -0.64, "LAK": -0.65, "HSE06": -0.69}}, {"line": "O 1s of atom 78", "neighbours_(and_how_many_O_each_metal_has)": "Zn at 1.96 Å (5 O), Zn at 2.06 Å (4 O), In at 2.17 Å (5 O), In at 2.31 Å (5 O)", "initial-state_shift_in_r²SCAN_eV": 0.37, "shift_with_the_hole_eV": {"r²SCAN": 0.17, "LAK": 0.19, "HSE06": 0.19}}, {"line": "O 1s of atom 80", "neighbours_(and_how_many_O_each_metal_has)": "Ga at 1.78 Å (4 O), Zn at 1.88 Å (4 O), Zn at 1.97 Å (4 O)", "initial-state_shift_in_r²SCAN_eV": -0.44, "shift_with_the_hole_eV": {"r²SCAN": -0.22, "LAK": -0.23, "HSE06": -0.25}}, {"line": "O 1s of atom 92", "neighbours_(and_how_many_O_each_metal_has)": "Zn at 2.10 Å (5 O), In at 2.19 Å (5 O), In at 2.21 Å (5 O), In at 2.48 Å (6 O), In at 2.53 Å (6 O)", "initial-state_shift_in_r²SCAN_eV": 0.2, "shift_with_the_hole_eV": {"r²SCAN": -0.11, "LAK": -0.09, "HSE06": -0.09}}, {"line": "O 1s of atom 102", "neighbours_(and_how_many_O_each_metal_has)": "Zn at 1.90 Å (4 O), Zn at 1.92 Å (4 O), Zn at 1.99 Å (4 O), In at 2.19 Å (5 O)", "initial-state_shift_in_r²SCAN_eV": 0.17, "shift_with_the_hole_eV": {"r²SCAN": 0.23, "LAK": 0.2, "HSE06": 0.22}}, {"line": "O 1s of atom 117", "neighbours_(and_how_many_O_each_metal_has)": "Ga at 1.86 Å (4 O), Zn at 1.99 Å (4 O), Zn at 2.09 Å (4 O), In at 2.18 Å (6 O)", "initial-state_shift_in_r²SCAN_eV": 0.78, "shift_with_the_hole_eV": {"r²SCAN": 0.82, "LAK": 0.83, "HSE06": 0.86}}, {"line": "O 1s of atom 153", "neighbours_(and_how_many_O_each_metal_has)": "Ga at 1.84 Å (4 O), Zn at 2.00 Å (5 O), Zn at 2.05 Å (4 O), Ga at 2.14 Å (5 O)", "initial-state_shift_in_r²SCAN_eV": -0.52, "shift_with_the_hole_eV": {"r²SCAN": -0.44, "LAK": -0.46, "HSE06": -0.46}}, {"line": "O 1s of atom 156", "neighbours_(and_how_many_O_each_metal_has)": "Ga at 1.88 Å (4 O), Zn at 2.00 Å (4 O), In at 2.14 Å (5 O), In at 2.38 Å (6 O)", "initial-state_shift_in_r²SCAN_eV": 0.28, "shift_with_the_hole_eV": {"r²SCAN": 0.29, "LAK": 0.31, "HSE06": 0.32}}], "initial-state_shifts_of_all_its_atoms_in_r²SCAN_eV": {"In": {"atoms": 24, "standard_deviation": 0.19, "least": -0.37, "most": 0.3, "mean_by_neighbours,_where_three_or_more_have_them": {"the 13 with 5 O": -0.01, "the 11 with 6 O": 0.01}}, "Ga": {"atoms": 12, "standard_deviation": 0.19, "least": -0.27, "most": 0.32, "mean_by_neighbours,_where_three_or_more_have_them": {"the 11 with 4 O": -0.02}}, "Zn": {"atoms": 36, "standard_deviation": 0.33, "least": -0.65, "most": 0.86, "mean_by_neighbours,_where_three_or_more_have_them": {"the 30 with 4 O": 0.0, "the 5 with 5 O": -0.08}}, "O": {"atoms": 90, "standard_deviation": 0.33, "least": -0.74, "most": 0.89, "mean_by_neighbours,_where_three_or_more_have_them": {"the 6 with GaZn2": -0.21, "the 3 with In2Ga": -0.25, "the 8 with In2GaZn": 0.12, "the 5 with In2Zn": -0.27, "the 13 with In2Zn2": 0.12, "the 6 with In3Zn": -0.08, "the 12 with InGaZn": -0.12, "the 6 with InGaZn2": 0.51, "the 3 with InZn2": -0.6, "the 8 with InZn3": 0.04, "the 5 with Zn4": 0.07}}}, "mean_binding_energy_of_O_1s_less_a_metal_line's,_less_the_same_in_its_crystalline_oxide_eV": {"In 3d, against In₂O₃": {"r²SCAN": 0.03, "LAK": 0.03, "HSE06": 0.01}, "Ga 2p, against β-Ga₂O₃": {"r²SCAN": -0.22, "LAK": -0.21, "HSE06": -0.24}, "Zn 2p, against ZnO": {"r²SCAN": -0.33, "LAK": -0.3, "HSE06": -0.29}}, "mean_seconds_for_one_hole_on_16_vCPUs,_with_the_last_two_starting_from_r²SCAN's_orbitals": {"the start in PBEsol": 244, "r²SCAN": 397, "LAK": 460, "HSE06": 2497}, "run_times": ["r²SCAN ground state, with core levels and field gradients, in VASP (162 atoms): 465 s on 16 vCPUs (Intel Xeon).", "single points with a core hole in r²SCAN, then LAK, then HSE06, in VASP, 14 runs (162 atoms): 2,420 to 4,774 s each on 16 vCPUs (AMD EPYC, Intel Xeon).", "LAK ground state, with core levels and field gradients, in VASP (162 atoms): 786 s on 16 vCPUs (Intel Xeon).", "HSE06 ground state, with core levels and field gradients, in VASP (162 atoms): 2,618 s on 16 vCPUs (Intel Xeon)."]}